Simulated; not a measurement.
{"formula": "Ba4Au3Ge20", "space_group": "Pm-3n", "property": "sound speeds, the Debye temperature, and rough estimates of the thermal conductivity", "method": {"name": "Christoffel's equation for sound, starting from the crystal as relaxed in SCAN", "program": "VASP 6.6.1", "in_general": "The elastic constants, from strained cells in the ground state's own method, give the speeds and the Debye temperature. Cahill's model gives the conductivity of a glass, and Slack's formula a rough one for the crystal, with no scattering calculated and the anharmonicity guessed from Poisson's ratio. In our test on 51 measured crystals, with r²SCAN's elastic constants, Slack's was typically off by a factor of 2.6, either way. The ground state's own program gives the stresses. Our own scripts fit the elastic constants to them, and apply the published formulas."}, "values": {"longitudinal_sound_speed_of_a_polycrystal_in_km/s": null, "shear_sound_speed_of_a_polycrystal_in_km/s": null, "Debye_mean_of_the_sound_speeds_in_km/s": null, "highest_sound_speed_in_any_direction_in_km/s": null, "lowest_sound_speed_in_any_direction_in_km/s": null, "acoustic_impedance_of_a_polycrystal_in_MRayl": null, "Debye_temperature_from_the_elastic_constants_in_K": null, "least_lattice_thermal_conductivity_at_300_K_by_Cahill's_model_in_W/(m_K)": null, "lattice_thermal_conductivity_at_300_K_by_Slack's_formula_in_W/(m_K)": null}, "structure": {"cell": {"a": 10.786}, "sites": [["Ba", "2a", 0, 0, 0], ["Ba", "6c", 0.25, 0, 0.5], ["Au", "6d", 0.25, 0.5, 0], ["Ge", "16i", 0.1833, 0.1833, 0.1833], ["Ge", "24k", 0, 0.118, 0.3105]], "relaxed_in": "SCAN", "starting_structure": "a calculated one from the Materials Project"}, "notes_on_the_results": {"notes": ["Sound, from the elastic constants by VASP's SCAN: not settled, since a strained cell's calculation failed."]}, "run_times": {"this_calculation": ["The learned potential PET-OMat, finite-difference Hessian to precondition DFT's relaxation, 2 runs (54 atoms): 17 to 18 s each on 4 vCPUs (AMD EPYC).", "VASP, SCAN relaxation in a fixed cell for the elastic constants, unfinished (54 atoms, 6×6×6 k-mesh): 64 min on 32 vCPUs (AMD EPYC).", "Together these used 34 vCPU-hours."]}}